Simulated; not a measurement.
{"material": "amorphous SiO₂/largely crystalline HfO₂ with an oxide layer of Y, at 3.6×10¹⁴ cations/cm²", "family": "thinner and thicker dipole layers between amorphous silica and largely crystalline hafnia", "design": {"dopant": "Y", "codopant": null, "share": 50, "cations": 4}, "added_cations_1e14_per_cm2": {"Y": 3.63}, "method": "Learned potentials made this structure. NEP89 quenched the two films, and PET-MAD relaxed them, and then, with every mass set to 25 u, melted the middle of the stack at 5000 K, held it at 3200 K for 4.5 ps, cooled it to 1400 K in 9 ps and then to 100 K, and relaxed it. r²SCAN at 500 eV (PAW, Γ point, dipole correction) then relaxed it for up to 12 steps, towards 0.12 eV/Å. Atoms tagged 0 stayed where the potentials put them, and those tagged 2 moved as one body. The undoped stacks' and crystalline oxides' values were calculated beforehand in the DFT code, with the same PAW files. A threshold shift is the vacuum step of a blank, which is the same stack with a layer of HfO₂, less this stack's. The blank's layer has as many cations as this one. What HSE06 adds to the blank is taken from a blank with eight. No cell was tested for whether bonds still join the silica to the hafnia.", "check_against_measurements": "At this dose the method failed its check. With La, Al and Y, mean shifts from the blank were 0.165 V off, where predicting no shift gives 0.166, though the three came out in the measured order. From the stack with no layer, which wasn't the check's zero, they were 0.05 V off. The measured values were interpolated or scaled from other doses, and the other elements and quantities are unchecked at this one. Measured with Y alone, in other stacks: −0.14 V for 0.1 nm of its oxide, and −0.22 V for 0.7 nm (Zheng et al., IEEE Transactions on Electron Devices, 2022).", "limits": "There is no silicon channel, gate metal or fixed charge, and the layer was put at the interface by hand. The potentials have no explicit long-range electrostatics. PET-MAD's energies favour large dipoles more than r²SCAN's do, so it probably exaggerates differences between layers. The slab's free faces can set its gap. The melt's height is fixed by an assumed volume for each oxide, which the added thickness mostly repeats.", "note": "This is one small glass. Its step scatters from glass to glass by 0.6 to 1.2 V, depending on the layer, so only the mean of many is a prediction. A state's shares are as the DFT code divides it among the atoms, and another division would give other shares.", "zero_of_the_shifts": "The blank only adds HfO₂ to HfO₂, which should shift nothing, yet its vacuum step lies 0.21 ± 0.05 V from that of the stack with no layer, for an unknown cause. So the zero of these shifts is unsure by about that much, and those from the blank were mostly more negative than the measured ones. This layer's mean shift is negative from the blank and positive from the stack with no layer, so the calculation doesn't show which way it moves a threshold.", "threshold_shift_of_all_cells_V": {"mean": -0.165, "standard_error": 0.071, "cells": 128, "mean_from_the_stack_with_no_layer": 0.048}, "r2SCAN": {"vacuum_step_hafnia_less_silica_eV": -1.115, "slab_gap_eV": 4.288, "highest_filled_state_shares": {"Si": 0.02, "O": 0.95, "Hf": 0.02, "Y": 0.01}, "lowest_empty_state_shares": {"Si": 0.0, "O": 0.39, "Hf": 0.61, "Y": 0.0}, "threshold_shift_V": -1.293, "largest_force_left_eV_per_angstrom": 0.108, "dopants": {"Y": {"effective_coordination_number": 5.34, "oxygen_bond_angstrom": 2.272, "share_of_its_oxygens_on_Si": 0.82, "share_of_its_oxygens_on_Hf": 0.41}}, "Si_O_Si_bridges": 40, "oxygens_on_one_Si": 16, "O_O_bonds": 0}, "structure_from_the_learned_potentials": {"cell_angstrom": [10.5, 10.5, 28.0], "elements": "Si O O O O O Si O O O O O Si Si O Si O O O Si O O O Si O Si Si Si O O Si Si O Si Si Si O O O Si Si O Si O O Si O O O O O Si O Si O O O O Si O Si O Si O O O O O O O O O O O O O O O Hf Hf O O O O O Hf Hf Hf Hf O O O O O O O Hf O Hf Hf O Hf O Hf Hf O O O O O Hf O O O O O O Hf O O O Hf O O Hf Hf O Hf O O Hf O Hf Hf O Hf O O O O O O Hf Hf Y O O O Y O Y O Y O", "tags": "1101111100111111100001001000011101100010000010000010101010100010111001111112221212212121112122112122222122211121121221121211111222122122111222111111111111", "positions_angstrom": [[0.265, 2.506, 11.601], [0.385, 7.839, 16.555], [5.498, 1.942, 7.905], [4.914, 7.843, 11.921], [5.618, 7.882, 16.723], [3.56, 8.377, 9.764], [2.717, 7.006, 9.488], [1.934, 1.294, 14.926], [8.62, 5.064, 6.805], [3.021, 6.167, 8.111], [5.906, 1.971, 12.088], [6.99, 1.324, 15.084], [4.93, 8.759, 10.557], [5.553, 0.522, 15.357], [8.673, 9.656, 12.897], [8.804, 4.019, 13.026], [4.476, 1.727, 15.457], [2.45, 4.68, 5.902], [6.457, 4.384, 8.134], [3.416, 8.642, 6.366], [3.221, 0.674, 7.545], [8.119, 5.974, 9.408], [1.993, 8.897, 7.162], [6.089, 3.212, 7.082], [7.556, 7.837, 14.429], [8.752, 9.887, 7.427], [2.376, 6.126, 6.596], [6.188, 8.374, 7.917], [5.011, 3.895, 6.079], [3.927, 1.742, 10.06], [8.644, 8.091, 13.271], [4.64, 1.21, 11.467], [9.232, 0.253, 6.128], [7.672, 5.978, 10.981], [0.011, 6.704, 15.354], [0.744, 7.982, 7.688], [3.233, 3.182, 7.898], [9.786, 8.64, 7.6], [10.087, 7.468, 13.949], [7.53, 5.58, 7.921], [8.826, 3.444, 6.706], [0.48, 1.343, 7.745], [0.002, 1.269, 6.185], [3.533, 9.895, 5.336], [1.17, 7.507, 9.239], [3.462, 3.5, 6.298], [7.404, 2.807, 6.235], [4.726, 8.61, 7.299], [8.807, 0.345, 8.746], [3.287, 2.171, 5.391], [4.326, 5.688, 13.209], [3.953, 1.818, 8.446], [2.92, 3.359, 13.644], [2.821, 0.724, 5.938], [3.213, 6.09, 10.812], [9.991, 2.781, 5.778], [5.163, 10.245, 11.016], [9.069, 2.975, 8.248], [4.633, 6.219, 11.727], [6.768, 6.92, 7.499], [9.789, 1.638, 8.805], [0.836, 6.633, 6.758], [2.426, 1.804, 13.479], [7.237, 9.408, 7.253], [3.579, 1.002, 12.663], [10.39, 1.727, 10.254], [10.098, 4.689, 13.662], [3.229, 7.18, 5.685], [1.272, 0.677, 5.424], [6.014, 5.737, 11.034], [1.157, 1.551, 12.513], [6.138, 8.42, 9.531], [0.775, 5.574, 18.443], [8.829, 5.323, 19.006], [6.032, 0.119, 16.912], [9.945, 5.371, 22.615], [1.888, 5.377, 22.654], [7.456, 3.629, 20.846], [2.596, 1.778, 16.703], [0.74, 0.121, 22.235], [8.051, 7.153, 17.442], [9.983, 3.621, 20.658], [1.889, 8.87, 22.654], [8.189, 7.236, 11.889], [4.69, 5.383, 22.596], [10.019, 10.494, 18.566], [3.321, 8.876, 21.12], [10.083, 3.767, 18.496], [2.259, 5.212, 17.154], [3.48, 8.892, 19.011], [4.691, 1.882, 22.598], [8.746, 8.889, 19.025], [9.982, 7.123, 20.658], [4.731, 7.128, 20.638], [9.117, 1.868, 18.942], [6.187, 1.867, 18.748], [8.573, 5.379, 21.142], [3.478, 10.388, 17.006], [8.573, 1.879, 21.142], [0.741, 7.124, 22.237], [7.458, 7.131, 20.847], [5.981, 0.131, 22.23], [4.69, 8.88, 22.594], [2.08, 8.941, 17.459], [0.742, 3.622, 22.237], [2.202, 0.123, 20.836], [4.73, 3.626, 20.642], [8.602, 0.045, 17.101], [6.023, 5.475, 18.298], [3.554, 5.304, 18.92], [5.983, 3.63, 22.229], [8.725, 3.489, 17.034], [5.352, 9.778, 14.414], [7.13, 5.38, 22.659], [1.102, 0.406, 17.46], [2.205, 3.626, 20.84], [9.946, 8.879, 22.614], [7.266, 8.93, 17.444], [3.101, 7.134, 17.131], [1.892, 1.872, 22.654], [6.252, 3.427, 16.758], [5.983, 7.13, 22.227], [3.585, 1.898, 18.821], [9.312, 2.511, 12.433], [4.778, 7.151, 18.433], [7.514, 5.254, 16.762], [0.723, 8.745, 18.874], [3.322, 1.875, 21.122], [7.133, 1.882, 22.664], [7.454, 0.132, 20.848], [4.97, 3.659, 18.41], [7.13, 8.882, 22.66], [3.321, 5.378, 21.122], [4.79, 0.157, 18.579], [2.202, 7.126, 20.835], [8.572, 8.881, 21.141], [6.019, 8.948, 18.965], [9.464, 5.768, 16.131], [1.216, 3.274, 17.383], [4.729, 0.129, 20.641], [9.95, 1.872, 22.611], [9.981, 0.119, 20.655], [9.873, 7.101, 18.426], [7.535, 1.856, 17.229], [1.669, 5.018, 13.052], [0.925, 3.928, 11.385], [3.649, 3.774, 16.774], [1.463, 5.868, 15.258], [5.392, 3.684, 14.542], [7.52, 3.589, 13.883], [7.698, 1.068, 13.018], [6.197, 5.567, 15.329], [5.507, 7.554, 14.544], [8.332, 4.678, 11.623]]}, "structure_after_r2SCAN": {"cell_angstrom": [10.5, 10.5, 28.0], "elements": "Si O O O O O Si O O O O O Si Si O Si O O O Si O O O Si O Si Si Si O O Si Si O Si Si Si O O O Si Si O Si O O Si O O O O O Si O Si O O O O Si O Si O Si O O O O O O O O O O O O O O O Hf Hf O O O O O Hf Hf Hf Hf O O O O O O O Hf O Hf Hf O Hf O Hf Hf O O O O O Hf O O O O O O Hf O O O Hf O O Hf Hf O Hf O O Hf O Hf Hf O Hf O O O O O O Hf Hf Y O O O Y O Y O Y O", "tags": "1101111100111111100001001000011101100010000010000010101010100010111001111112221212212121112122112122222122211121121221121211111222122122111222111111111111", "positions_angstrom": [[0.143, 2.502, 11.474], [0.062, 7.438, 16.335], [5.498, 1.942, 7.905], [4.772, 7.723, 11.846], [5.273, 7.421, 16.401], [3.514, 8.376, 9.732], [2.643, 7.026, 9.447], [1.65, 0.915, 14.768], [8.62, 5.064, 6.805], [3.021, 6.167, 8.111], [5.536, 1.948, 12.256], [6.594, 0.959, 14.776], [4.881, 8.716, 10.548], [5.186, 0.104, 15.081], [8.494, 9.555, 12.9], [8.644, 3.85, 12.93], [4.151, 1.331, 15.246], [2.45, 4.68, 5.902], [6.457, 4.384, 8.134], [3.416, 8.642, 6.366], [3.221, 0.674, 7.545], [8.027, 5.965, 9.471], [1.993, 8.897, 7.162], [6.089, 3.212, 7.082], [7.365, 7.949, 14.674], [8.752, 9.887, 7.427], [2.376, 6.126, 6.596], [6.188, 8.374, 7.917], [5.011, 3.895, 6.079], [3.88, 1.676, 10.043], [8.357, 8.026, 13.363], [4.422, 1.083, 11.478], [9.232, 0.253, 6.128], [7.39, 5.961, 10.988], [-0.27, 6.296, 15.13], [0.744, 7.982, 7.688], [3.233, 3.182, 7.898], [9.786, 8.64, 7.6], [9.729, 7.201, 13.834], [7.53, 5.58, 7.921], [8.826, 3.444, 6.706], [0.48, 1.343, 7.745], [0.002, 1.269, 6.185], [3.533, 9.895, 5.336], [1.111, 7.524, 9.229], [3.462, 3.5, 6.298], [7.404, 2.807, 6.235], [4.726, 8.61, 7.299], [8.807, 0.345, 8.746], [3.287, 2.171, 5.391], [4.053, 5.535, 13.02], [3.953, 1.818, 8.446], [2.831, 3.064, 13.56], [2.821, 0.724, 5.938], [2.993, 6.059, 10.733], [9.991, 2.781, 5.778], [5.168, 10.194, 11.059], [9.069, 2.975, 8.248], [4.412, 6.127, 11.579], [6.768, 6.92, 7.499], [9.789, 1.638, 8.805], [0.836, 6.633, 6.758], [2.199, 1.554, 13.412], [7.237, 9.408, 7.253], [3.206, 0.7, 12.453], [10.521, 1.59, 10.179], [9.98, 4.506, 13.484], [3.229, 7.18, 5.685], [1.272, 0.677, 5.424], [5.754, 5.656, 10.823], [0.837, 1.596, 12.569], [6.11, 8.417, 9.533], [0.445, 5.142, 18.214], [8.486, 4.857, 18.707], [5.746, -0.314, 16.595], [9.599, 4.927, 22.317], [1.542, 4.932, 22.356], [7.11, 3.184, 20.548], [2.296, 1.368, 16.554], [0.394, -0.323, 21.936], [7.704, 6.676, 17.21], [9.636, 3.176, 20.359], [1.543, 8.426, 22.356], [7.649, 7.203, 12.047], [4.344, 4.938, 22.298], [9.685, 10.053, 18.276], [2.974, 8.431, 20.821], [9.764, 3.326, 18.224], [1.96, 4.799, 16.968], [3.174, 8.465, 18.743], [4.345, 1.438, 22.299], [8.408, 8.468, 18.685], [9.636, 6.678, 20.36], [4.385, 6.683, 20.339], [8.757, 1.421, 18.657], [5.865, 1.418, 18.453], [8.227, 4.934, 20.844], [3.184, 9.946, 16.751], [8.226, 1.434, 20.843], [0.394, 6.679, 21.938], [7.112, 6.686, 20.548], [5.635, -0.314, 21.931], [4.344, 8.436, 22.295], [1.767, 8.518, 17.226], [0.396, 3.178, 21.938], [1.856, -0.322, 20.538], [4.384, 3.182, 20.343], [8.322, -0.362, 16.757], [5.687, 5.044, 17.997], [3.229, 4.862, 18.664], [5.636, 3.185, 21.931], [8.449, 3.02, 16.742], [4.891, 9.363, 14.168], [6.784, 4.936, 22.361], [0.812, -0.006, 17.256], [1.858, 3.182, 20.541], [9.599, 8.435, 22.315], [7.02, 8.467, 16.958], [2.785, 6.715, 16.916], [1.546, 1.428, 22.356], [5.971, 3.02, 16.495], [5.636, 6.686, 21.928], [3.273, 1.458, 18.551], [9.076, 2.503, 12.01], [4.497, 6.749, 18.144], [7.253, 4.786, 16.517], [0.4, 8.321, 18.631], [2.975, 1.431, 20.824], [6.786, 1.438, 22.366], [7.108, -0.312, 20.549], [4.66, 3.233, 18.146], [6.784, 8.437, 22.362], [2.974, 4.933, 20.823], [4.525, -0.325, 18.286], [1.856, 6.681, 20.536], [8.226, 8.437, 20.842], [5.732, 8.498, 18.565], [9.223, 5.345, 15.944], [0.92, 2.865, 17.16], [4.383, -0.316, 20.342], [9.604, 1.428, 22.312], [9.634, -0.325, 20.357], [9.548, 6.667, 18.153], [7.23, 1.413, 16.958], [1.665, 4.796, 12.946], [0.86, 3.885, 11.209], [3.35, 3.369, 16.547], [1.23, 5.56, 15.046], [5.213, 3.203, 14.327], [7.543, 3.13, 13.855], [7.565, 0.994, 12.852], [6.113, 5.179, 14.948], [5.332, 7.2, 14.299], [7.937, 4.691, 11.758]]}, "run_times": ["melt and quench of 2 cells with the learned potential PET-MAD, 64 runs (154 atoms): 2,004 to 4,438 s each on 4 vCPUs (AMD EPYC, Intel Xeon).", "r²SCAN relaxation, 128 runs (154 atoms): 98 to 738 s each on 16 vCPUs (AMD EPYC, Intel Xeon).", "HSE06 single point, 4 runs (154 atoms): 364 to 607 s each on 16 vCPUs (AMD EPYC)."]}